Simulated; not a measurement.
{"formula": "Li2(OH)I", "space_group": "Pnma", "property": "point defect", "of": {"defect": "Cl on O's site"}, "method": {"name": "HSE06 supercell at one k-point, with the atoms held where r²SCAN left them after a search in PBEsol, and corrected for its size", "program": "VASP 6.6.1, with our DFT code for the band gap and the permittivities, and pydefect 0.10.1 for the correction"}, "notes": ["Charges from +1 to −1 were calculated, in a supercell of 80 atoms whose images lie 12.3 Å apart. There, at one mean-value k-point, away from Γ, VASP relaxed nine defect structures with PBEsol, and then, with r²SCAN, the best at each charge that the defect held. A relaxation stops, often at its first step in the second functional, once it is predicted to gain under 4 meV more in the first or 8 meV in the second, and that gain is counted. One that runs out of steps may have up to 50 meV left. The size correction (after Kumagai and Oba) uses a static permittivity of 4.3 to 5.0 by axis.", "The remaining notes are on the crystal's structure and ground state.", "The gap in r²SCAN is typically 20 to 30% too narrow, by our tests.", "With spin–orbit coupling a gap in r²SCAN is usually too narrow, so it needn't be nearer the real one than the gap without."], "caution": "Some of these results are doubtful; see the notes after them.", "values": {"host_band_gap_eV": 5.45, "stable_charges": [1, -1], "transition_levels": [{"charges": "+1/-1", "above_valence_band_eV": 2.96, "below_conduction_band_eV": 2.49}]}, "structure": {"cell": {"a": 10.335, "b": 5.556, "c": 6.664}, "sites": [["Li", "8d", 0.1095, 0.0004, 0.061], ["O", "4c", 0.4804, 0.25, 0.4177], ["H", "4c", 0.4499, 0.25, 0.2804], ["I", "4c", 0.3258, 0.25, 0.9154]], "relaxed_in": "r²SCAN", "starting_structure": "a calculated one from the Materials Project"}, "ground_state": {"method": "r²SCAN", "program": "our DFT code", "energy_above_hull_meV_per_atom": 0, "magnetic_order": "none"}, "notes_on_the_results": {"notes": ["VASP then ran HSE06 on three of the defect's structures and on the perfect cell, with the atoms held. Those are the states that were stable in r²SCAN or might become so, and the hybrid hasn't tested any other charge. The valence-band top is the perfect cell's highest level, moved by r²SCAN's step from its k-point to the true top, and the gap of 5.4 eV is HSE06's by our DFT code. These values leave out spin–orbit coupling, which narrows the ground state's gap by 0.24 eV.", "As the Fermi level rises through the gap, the defect's charge goes from +1 to −1. (+1/−1) lies 2.96 eV above the valence-band top and 2.49 eV below the conduction-band bottom. It takes more than one electron at once (negative U), and there the charge 0 lies 0.29 eV higher.", "Counting from the valence-band top, the study from r²SCAN's energies, in the same gap, has (+1/−1) at 2.90 eV.", "At a charge of +1, it has 1 H at 1.52 Å, where O had 1 H at 0.97 Å, and lies 0.4 Å off the site, and one H atom has moved 0.9 Å away from the defect's site. At a charge of −1, it has 4 Li at 2.47 to 2.57 Å, where O had 1 H at 0.97 Å and 2 Li at 1.93 Å (of which 1 H is now 3.22 Å away), and lies 4.0 Å off the site, and one H atom has moved 1.7 Å off its site.", "At a charge of −1 at least one starting structure didn't settle, or rearranged the whole cell, and is left out.", "At a charge of −1 it has moved so far that it is really an interstitial beside a vacancy. Only the nearest neighbours are listed, so longer bonds may be left out.", "HSE06 often makes so wide a gap too narrow, by a few tenths of an eV or, in the widest, by over 2 eV, so levels may lie further from one edge or both than is given, and one just inside the true gap may be missed.", "The remaining notes are on the crystal's structure and ground state.", "The competing phase LiI in space group P6_3mc has its ions in tetrahedra, and isn't the usual form, which is rock salt."], "on_the_method": {"known_error": "Twenty donors' levels were 0.13 eV from measured ones on average, but the eight deeper than 0.1 eV were 0.3 off and the worst 1.2."}}, "run_times": {"this_property": ["Our DFT code, r²SCAN single point (20 atoms, 24 k-points): 11 s on 4 vCPUs (AMD EPYC).", "Our DFT code, HSE06 single point with band energies (20 atoms, 18 k-points, bands at 2 k-points): 52 s on 16 vCPUs (AMD EPYC).", "Our DFT code, r²SCAN single point with band energies (20 atoms, 64 k-points, bands at 4 k-points): 17 s on 4 vCPUs (AMD EPYC).", "Our DFT code, r²SCAN DFPT Γ-point phonons, permittivity and Born charges with their ground state (20 atoms, 24 k-points, further k-points of its own for the field's response): 28 s on 16 vCPUs (AMD EPYC).", "pydefect, finite-size charge corrections, 10 runs: 2 to 3 s each on 4 vCPUs, summing to 21 s.", "Its runs, timed or not, include those on the perfect crystal, and the semilocal search for the defect's structures."]}}